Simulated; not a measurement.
{"formula": "Li2PuCl6", "space_group": "P4_2/mnm", "property": "magnetic ordering temperature, exchange couplings and magnons", "method": {"name": "r²SCAN+U (U = 1 eV on Pu) fit to collinear orders' energies, with a classical Monte Carlo", "program": "The DFT code and UppASD 6.0.2", "known_error": "Our tests had too few crystals with such spins to give its error."}, "notes": ["These values belong to the calculated collinear order, which may well not be the real one, and another order would have others.", "The couplings are from the energies of collinear orders, with the relaxed crystal held. 10 runs were made, in cells of up to 36 atoms. The k-meshes have 12 to 32 points. The order's distortion, which is averaged out of the structure, is left out of these runs too. It lowers the calculated order, so the model can understate that order's stability and its ordering temperature.", "The Curie–Weiss temperature is much rougher than an ordering temperature, and can have the wrong sign where couplings compete.", "With the same couplings, quantum spins S would have mean-field and Curie–Weiss temperatures (S + 1)/S times as large as these classical ones.", "With a U the couplings and magnons may still be too strong. Classical spins order too low, which can hide that in the temperature.", "The remaining notes are on the crystal's structure and ground state.", "r²SCAN+U can choose the wrong magnetic order, or give one to a crystal that really has none."], "caution": "The crystal's structure or ground state is in some doubt; see the notes after the results.", "structure": {"cell": {"a": 6.143, "c": 11.543}, "sites": [["Li", "4e", 0, 0, 0.3338], ["Pu", "2a", 0, 0, 0], ["Cl", "4f", 0.302, 0.302, 0], ["Cl", "8j", 0.3023, 0.3023, 0.3302]], "relaxed_in": "r²SCAN+U (U = 1 eV on Pu)", "starting_structure": "a calculated one from the Alexandria database"}, "values": {"curie_temperature_K": null}, "ground_state": {"method": "r²SCAN+U", "program": "dft", "energy_above_hull_meV_per_atom": 0, "magnetic_order": "ferromagnetic", "kind_of_order_is_decided_in_this_method": false}, "notes_on_the_results": {"notes": ["Because of the f moments of Pu, none of the figures below is given as a value.", "They are fitted to E = −Σ J e·e over pairs of unit vectors, so a positive J favours parallel spins. There are 3 couplings, out to 8.7 Å, which take in those of longer bonds. The fit has no separate term for one bond within that reach, at 8.69 Å, so its coupling is either missing or taken in by others. The fit misses the energies by 0.00 meV per spin, where those energies span 0.25 meV per spin. The spins are Pu 4.0 μB, by the orders' net moments. Spin–orbit coupling is left out, and the functional describes the f moments of Pu badly, so what follows may be far from the truth.", "The chief couplings in meV, each with the first atom's number of such neighbours: Pu–Pu +0.03 (4 at 6.14 Å), +0.01 (8 at 7.22 Å), +0.08 (2 at 8.69 Å).", "All of one atom's couplings add up to: Pu +0.35 meV.", "In the model this order is stable against every small turn, so no spiral, canting or other order lies lower.", "In a classical Monte Carlo (UppASD) it orders at 0.98 K, against 1.3 K in mean field. The Curie–Weiss temperature is +1.3 K for these classical spins.", "Magnons, by UppASD's linear spin-wave theory without anisotropy: their band is 0.26 meV wide, and the stiffness D of ħω = Dq² is 1.3 meV Å², the geometric mean of three principal values that run from 0.47 to 2.3. That is an exchange stiffness A of 0.01 pJ/m.", "The remaining notes are on the crystal's structure and ground state.", "The ground state's moments on plutonium are the spins alone, without the orbital moments that spin–orbit coupling brings. The real moments on plutonium, and their order, may be quite different, or they may vanish.", "The magnetic order is undecided, since the lowest states are too close to rank with confidence.", "An order of the f orbitals strains the crystal by up to 0.8% and shifts atoms by up to 0.05 Å, which is averaged out in the structure that is given."]}, "run_times": {"this_property": ["r²SCAN+U single point, 2 runs (18 atoms, 32 k-points, spin-polarised): 1.8 to 3.4 min each on 4 vCPUs (Intel Xeon).", "r²SCAN+U single point, 8 runs (36 atoms, spin-polarised): from 57 s (12 k-points) to 4.3 min (16 k-points) on 16 vCPUs (Intel Xeon), summing to 16 min.", "UppASD, classical Heisenberg Monte Carlo temperature scan with the model's ground state and spin waves (2 spins and 14 couplings per cell, supercells of some thousands of spins): 27 s on 16 vCPUs (AMD EPYC).", "Together these used 4.8 vCPU-hours."]}}